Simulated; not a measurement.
{"formula": "LiTiP2O7", "space_group": "P2_1", "property": "magnetic ordering temperature, exchange couplings and magnons", "method": {"name": "r²SCAN+U (U = 1.4 eV on Ti) fit to collinear orders' energies, with a classical Monte Carlo", "program": "The DFT code and UppASD 6.0.2", "known_error": "On oxides and fluorides with a U it was mostly too low, and came within a quarter of the measured ordering temperature for 7 of 9 in our first test but only 1 of 11 in a second, where it gave 0.1 to 2 times the measured one, and it was far too high for a ferromagnetic iodide."}, "notes": ["These values belong to the calculated collinear order, which may well not be the real one, and another order would have others.", "The couplings are from the energies of collinear orders, with the relaxed crystal held. 17 runs were made, in cells of up to 44 atoms. The k-meshes have 24 to 40 points.", "The model leaves out anisotropy, which can hold a collinear order against a small gain.", "The Curie–Weiss temperature is much rougher than an ordering temperature, and can have the wrong sign where couplings compete.", "A coupling's neighbours are the number of such pairs that an atom of its first site has, on average.", "With the same couplings, quantum spins S would have mean-field and Curie–Weiss temperatures (S + 1)/S times as large as these classical ones.", "With a U the couplings and magnons may still be too strong. Classical spins order too low, which can hide that in the temperature.", "The remaining notes are on the crystal's structure and ground state.", "r²SCAN+U can choose the wrong magnetic order, or give one to a crystal that really has none.", "A U can give moments to a compound with one d electron that really has none, as it does the metal SrVO₃, and VO₂, whose ions really pair."], "caution": "Some of these results are doubtful; see the notes after them.", "structure": {"cell": {"a": 4.912, "b": 8.226, "c": 7.006, "beta": 108.48}, "sites": [["Li", "2a", 0.1714, 0, 0.1648], ["Ti", "2a", 0.2077, 0.3575, 0.2272], ["P", "2a", 0.2183, 0.068, 0.5818], ["P", "2a", 0.4062, 0.6785, 0.0295], ["O", "2a", 0.039, 0.5259, 0.3524], ["O", "2a", 0.1328, 0.1548, 0.3806], ["O", "2a", 0.1995, 0.8211, 0.9898], ["O", "2a", 0.2493, 0.5166, 0.0093], ["O", "2a", 0.3893, 0.182, 0.0946], ["O", "2a", 0.404, 0.2003, 0.7395], ["O", "2a", 0.4012, 0.9201, 0.5808]], "relaxed_in": "r²SCAN+U (U = 1.4 eV on Ti)", "starting_structure": "a calculated one from the Materials Project"}, "values": {"curie_temperature_K": null, "mean_field_temperature_K": null, "curie_weiss_temperature_K": -0.14, "model_keeps_the_order": false, "magnon_bandwidth_meV": null, "mean_spins_with_what_they_induce_μB": {"Ti": 1.0}, "chief_couplings": [{"pair": "Ti–Ti", "distance_Å": 4.91, "neighbours": 2, "J_meV": -0.06}, {"pair": "Ti–Ti", "distance_Å": 5.21, "neighbours": 2, "J_meV": 0.02}, {"pair": "Ti–Ti", "distance_Å": 5.73, "neighbours": 2, "J_meV": -0.06}, {"pair": "Ti–Ti", "distance_Å": 6.37, "neighbours": 2, "J_meV": 0.0}, {"pair": "Ti–Ti", "distance_Å": 6.41, "neighbours": 2, "J_meV": 0.07}, {"pair": "Ti–Ti", "distance_Å": 7.01, "neighbours": 2, "J_meV": 0.0}, {"pair": "Ti–Ti", "distance_Å": 7.17, "neighbours": 2, "J_meV": 0.01}]}, "ground_state": {"method": "r²SCAN+U", "program": "dft", "energy_above_hull_meV_per_atom": 0, "magnetic_order": "ferromagnetic", "kind_of_order_is_decided_in_this_method": false}, "notes_on_the_results": {"notes": ["They are fitted to E = −Σ J e·e over pairs of unit vectors, so a positive J favours parallel spins. There are 7 couplings, out to 7.2 Å, which take in those of longer bonds. The fit misses the energies by 0.00 meV per spin, where those energies span 0.39 meV per spin. One of the orders lies 0.19 meV per spin below the calculated order.", "All of one atom's couplings add up to: Ti −0.04 meV.", "Cooled in UppASD, the model ends in another collinear order, 0.19 meV per spin below this order. In that state the Ti–Ti pairs at 4.91 Å that are parallel in this order have a mean cosine of −1.00, and the Ti–Ti pairs at 5.73 Å that are parallel in this order have a mean cosine of −1.00.", "In a classical Monte Carlo (UppASD) the cooled state orders at 0.91 K, against 1.3 K in mean field. Since that state isn't the collinear order that was calculated, neither of its temperatures is given as a value.", "The remaining notes are on the crystal's structure and ground state.", "The magnetic order is undecided, since the lowest states are too close to rank with confidence.", "The gap depends on the order: in r²SCAN+U and on the same k-points, another state, with opposed spins and no net moment, has a gap that is 0.12 eV wider."]}, "run_times": {"this_property": ["r²SCAN+U single point, 16 runs (spin-polarised): from 19 s (22 atoms, 40 k-points) to 32 s (44 atoms, 24 k-points) on 16 vCPUs (AMD EPYC), summing to 6.9 min.", "r²SCAN+U single point (22 atoms, 40 k-points, spin-polarised): 41 s on 4 vCPUs (AMD EPYC).", "UppASD, classical Heisenberg Monte Carlo temperature scan with the model's ground state (2 spins and 14 couplings per cell, supercells of some thousands of spins): 20 s on 16 vCPUs (Intel Xeon).", "Together these used 2.0 vCPU-hours."]}}